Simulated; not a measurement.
{"formula": "Al2CrO5", "space_group": "Cmcm", "property": "effective masses", "method": {"name": "r²SCAN+U without spin–orbit coupling or phonons, as the bare bands' conductivity masses, averaged over each edge's carriers at 300 K", "program": "The DFT code and BoltzTraP2 26.3.1"}, "notes": ["A carrier's mass is the harmonic mean over directions.", "The distance to the next band is the least at one k-point, among the states within 0.1 eV of the edge.", "The moments are held in their order, which a real crystal may have lost at 300 K. Another order, even of nearly the same energy, can halve or double a heavy mass.", "These masses can depend strongly on the U, and with the same U two codes differed by a quarter in one of our tests. Real carriers in such a crystal may hop as small polarons, which are left out.", "The remaining notes are on the crystal's structure and ground state.", "In our tests on oxides, the gap in r²SCAN with a U missed measured ones by 0.5 eV on average, and was about as often too wide as too narrow.", "r²SCAN+U can choose the wrong magnetic order, or give one to a crystal that really has none."], "caution": "Some of these results are doubtful; see the notes after them.", "structure": {"cell": {"a": 3.562, "b": 9.333, "c": 9.478}, "sites": [["Al", "8f", 0, 0.1403, 0.0596], ["Cr", "4c", 0, 0.816, 0.25], ["O", "4c", 0, 0.2383, 0.25], ["O", "8f", 0, 0.0476, 0.6163], ["O", "8f", 0, 0.3122, 0.5716]], "relaxed_in": "r²SCAN+U (U = 1 eV on Cr)", "starting_structure": "a calculated one from the Alexandria database"}, "values": {"electron_mass_mₑ": 9.2, "electron_masses_by_direction_mₑ": {"along c": 5.4, "along a": 10, "along b": 25}, "electron_density_of_states_mass_mₑ": 11, "effective_density_of_conduction_states_at_300_K_per_cm3": 8.7e+20, "distance_to_the_next_conduction_band_of_its_spin_eV": 0.0, "hole_mass_mₑ": 3.0, "hole_masses_by_direction_mₑ": {"along c": 1.5, "along a": 5.5, "along b": 8.4}, "hole_density_of_states_mass_mₑ": 3.3, "effective_density_of_valence_states_at_300_K_per_cm3": 1.5e+20, "distance_to_the_next_valence_band_of_its_spin_eV": 0.17}, "ground_state": {"method": "r²SCAN+U", "program": "dft", "energy_above_hull_meV_per_atom": 62, "magnetic_order": "antiferromagnetic"}, "notes_on_the_results": {"notes": ["The gap of these bands, 1.08 eV, is well under HSE06's, 2.55, but HSE06 can overstate the gaps of such compounds, so either may be the nearer.", "The magnetic cell is twice as large as the crystal's primitive cell. That folds the bands, so the next band can be the same one, brought from another wavevector.", "The remaining notes are on the crystal's structure and ground state.", "Another structure of this formula, one from the Materials Project in space group C2/c, lies 12 meV per atom below the crystal."], "on_the_method": {"known_error": "We have no test on magnets or on bands as narrow as its electrons' and holes', whose masses depend strongly on the functional and the U, and whose real carriers often hop as small polarons."}}, "run_times": {"this_property": ["r²SCAN+U single point with band energies, 5 runs (32 atoms, 144 k-points, spin-polarised): from 29 s (bands at 62 k-points) to 88 s (bands at 290 k-points) on 16 vCPUs (AMD EPYC), summing to 4.9 min.", "BoltzTraP2, band interpolation and Boltzmann transport (32 atoms, 12 bands, 453 irreducible k-points): 6 s on 4 vCPUs (AMD EPYC).", "Together these used 79 vCPU-minutes."]}}